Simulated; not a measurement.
{"formula": "SrMn(AsO4)2", "space_group": "C2/m", "property": "magnetocrystalline anisotropy and orbital moments", "method": {"name": "r²SCAN with spin–orbit coupling, in the projected form, by second variation", "program": "dft", "known_error": "On insulators with first-row d³ or high-spin d⁵ ions in our tests, it missed the measured anisotropy by up to 0.35 meV per magnetic atom. On eight of those in the DFT code, second variation missed by up to 0.13 meV, which was half of that crystal's measured value, and gave the wrong sign for one with a tiny anisotropy. r²SCAN has no unique form for spins that can tilt. On 60 random magnets with small cells, in the DFT code but with older PAW data and coarser k-meshes, the spin–orbit part in its multicollinear form, which we trust less, differed from the projected form's by a median of 21%, and had the other sign for 6. In the projected form, second variation came within 10% of self-consistent runs for 56 of the 58 of those that had both."}, "notes": ["These values belong to the calculated collinear order, which may well not be the real one, and another order would have others.", "In the calculated order, spins are opposed in half of the Mn–Mn pairs at 4.81 Å and in all at 5.35 Å. The real crystal's pattern can be another.", "The anisotropy is for 0 K, and includes the dipolar energy. We haven't tested the orbital moments against measurements.", "An element's sites are numbered as they come in the structure.", "The remaining notes are on the crystal's structure and ground state.", "In our tests on oxides, the gap in r²SCAN with a U missed measured ones by 0.5 eV on average, and was about as often too wide as too narrow.", "r²SCAN+U can choose the wrong magnetic order, or give one to a crystal that really has none."], "caution": "Some of these results are doubtful; see the notes after them.", "values": {"anisotropy_constant_MJ_per_m3": 0.048, "anisotropy_energy_meV_per_magnetic_atom": 0.047, "easy_axis": "[−0.67 0.15 1]", "hard_axis": "[0.17 1 0.07]", "direction_is_clear_of_the_known_error": false, "orbital_moments_μB": {"spins along [−0.67 0.15 1]": {"Mn": -0.016}, "spins along [1 −0.47 0.85]": {"Mn": -0.016}}}, "structure": {"cell": {"a": 8.001, "b": 5.353, "c": 7.369, "beta": 93.81}, "sites": [["Sr", "2a", 0, 0, 0], ["Mn", "2c", 0, 0, 0.5], ["As", "4i", 0.3694, 0, 0.7036], ["O", "4i", 0.2325, 0, 0.5203], ["O", "4i", 0.3058, 0, 0.9128], ["O", "8j", 0.0046, 0.2423, 0.3104]], "relaxed_in": "r²SCAN+U (U = 1.7 eV on Mn)", "starting_structure": "a calculated one from the Alexandria database"}, "ground_state": {"method": "r²SCAN+U", "program": "dft", "energy_above_hull_meV_per_atom": 32, "magnetic_order": "antiferromagnetic"}, "notes_on_the_results": {"notes": ["Spin–orbit coupling is added to the collinear state by second variation. In r²SCAN the spin moments within atomic spheres are Mn ±2.46, O1 ±0.03 μB. This calculation leaves out the U, so its moments and gap differ from the ground state's. Without spin–orbit coupling, and on a rough k-mesh, the gap is about 2.3 eV.", "The easiest direction comes out as [−0.67 0.15 1]. Spins along [1 −0.47 0.85] cost 0.047 meV per magnetic atom more, and along [0.17 1 0.07], the hardest, 0.080. The barrier between the first two is K = 0.048 MJ/m³. K is less than semilocal functionals usually miss by in an insulator, so which direction is easier isn't settled. The order has less symmetry than the crystal, and this is for the domain whose spins are reversed by the shortest step along [110] and kept by that along [1 −1 0].", "In meV per magnetic atom, the energy along [1 −0.47 0.85] less that along [−0.67 0.15 1] is made of +0.050 from spin–orbit coupling in second variation and −0.003 from the dipolar fields between the atoms (without a sample's shape). Half the change in each element's spin–orbit energy is Sr −0.001, Mn +0.036, As +0.008, O +0.007. That splits what two elements cause together equally between them, and would add up to the first part if second order were exact.", "Orbital moments are means over a site's atoms, projected on orthogonalised (Löwdin) atomic orbitals, in second variation, and positive where parallel to the atom's spin.", "The dipolar part is summed over the spin density of the run without spin–orbit coupling. It leaves out each atom's field on itself, taking an atom to be all the points that lie nearest to it.", "In its projected form, r²SCAN sees the spin density only along the direction that is being tested, so a tilt of the spins away from that direction has no exchange field.", "The finest k-mesh has 360 points, with a smearing of 0.05 eV. The directions are compared by their free energies at that smearing. The PAW data and the cutoff, of 594 eV, are the defaults of the DFT code."]}, "run_times": {"this_property": ["r²SCAN single point (24 atoms, 45 k-points, spin-polarised): 46 s on 8 vCPUs (Intel Xeon).", "NumPy and SciPy, dipolar sum over the spin density: 18 s on 8 vCPUs (Intel Xeon).", "r²SCAN single point with force-theorem magnetic anisotropy, continued from the converged state (24 atoms, 45 k-points, 360-point k-mesh for the non-self-consistent bands, spin-polarised): 10 min on 8 vCPUs (Intel Xeon).", "Together these used 89 vCPU-minutes."]}}